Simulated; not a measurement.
{"formula": "YGaO3", "space_group": "P6_3cm", "property": "relaxed structure and formation energy", "method": {"name": "r²SCAN", "program": "dft", "known_error": "On oxides and halides in our tests, it missed measured formation enthalpies by 0.07 eV per atom and volumes by 1% on average. Its competing phases and elements may have used one too. Put on one zero, their energies agreed within 0.13 meV per atom in nine of ten, but about one magnetic run in fifty ended in another state."}, "notes": ["A learned potential took the relaxation's first steps, and DFT finished it. No distortion of lower symmetry was looked for, except any that an order of spins or orbitals brings, so the crystal may be unstable against one.", "The hull is built from a list of measured and predicted phases of these elements, in the same method. Most of those were relaxed by a learned potential and then loosely by DFT, which in a few left the potential's cell as it was.", "In our tests the cohesive energies of 22 transition metals missed by 0.4 eV per atom on average, and a compound carries its elements' errors in proportion.", "A label such as Y1 counts that element's sites, in the structure's order.", "The formation energy is relative to hcp Y (ferromagnetic in r²SCAN, unlike the real metal; the moments lower that metal by about 40 meV per Y atom), α-Ga and O₂ molecules.", "A real form can lie above another if it is made at high pressure or temperature. DFT can also misrank two forms, as r²SCAN puts rutile above anatase, and hcp Co above bcc.", "The gap in r²SCAN is typically 20 to 30% too narrow, by our tests."], "structure": {"cell": {"a": 6.052, "c": 11.622}, "sites": [["Y", "2a", 0, 0, 0], ["Y", "4b", "1/3", "2/3", 0.0409], ["Ga", "6c", 0.3343, 0, 0.2743], ["O", "2a", 0, 0, 0.2957], ["O", "4b", "1/3", "2/3", 0.2566], ["O", "6c", 0.3071, 0, 0.1124], ["O", "6c", 0.3591, 0, 0.4353]], "relaxed_in": "r²SCAN", "before_relaxation": {"source": "a calculated one from the Materials Project", "space_group": "P6_3cm", "cell": {"a": 6.134, "c": 11.732}, "sites": [["Y", "2a", 0, 0, 0], ["Y", "4b", "1/3", "2/3", 0.0409], ["Ga", "6c", 0.3343, 0, 0.2741], ["O", "2a", 0, 0, 0.2965], ["O", "4b", "1/3", "2/3", 0.255], ["O", "6c", 0.3074, 0, 0.1116], ["O", "6c", 0.3588, 0, 0.4355]]}}, "values": {"formation_energy_eV_per_atom": -2.992, "energy_above_hull_meV_per_atom": 38, "cohesive_energy_eV_per_atom": 6.09, "band_gap_eV": 3.68, "gap_is_direct": true, "least_direct_gap_eV": 3.68, "density_g_per_cm3": 5.58, "volume_Å3_per_atom": 12.29, "magnetic_order": "none", "dimensions_of_bonding": 3, "is_polar": true, "nearest_neighbours_Å": {"Ga–O": 1.88, "Y–O": 2.26}, "neighbours": {"Y1 and Y2": "7 O at 2.26 to 2.51 Å [more O from 3.30 Å]", "Ga": "5 O at 1.88 to 2.04 Å [GaO₅ trigonal bipyramid]", "O1 and O2": "3 Ga at 2.03 to 2.04 Å and 1 Y at 2.37 to 2.51 Å", "O3 and O4": "1 Ga at 1.88 to 1.89 Å and 3 Y at 2.26 to 2.30 Å"}, "shortest_distances_of_other_pairs_Å": {"Y–Ga": 3.31, "Ga–Ga": 3.49, "Y–Y": 3.49}, "lowest_mixture_of_other_formulas": [{"formula": "Y3Ga5O12", "space_group": "Ia-3d", "share_of_atoms": 0.8, "formation_energy_eV_per_atom": -2.82, "structure_is_from": "the Materials Project"}, {"formula": "Y2O3", "space_group": "Ia-3", "share_of_atoms": 0.2, "formation_energy_eV_per_atom": -3.871, "structure_is_from": "the Materials Project"}], "energy_above_that_mixture_meV_per_atom": 38}, "notes_on_the_results": {"notes": ["Through its 7 O, each Y shares edges with 6 Y and 3 Ga, and corners with 3 Ga. Through its 5 O, Ga shares edges with 3 Y, and corners with 3 Y and 6 Ga (Ga–O–Ga 119°).", "Another structure of this formula, one built by analogy in space group Pnma, lies 7 meV per atom below the crystal. That structure has a formation energy of −3.000 eV per atom and 11.0 Å³ per atom, and is listed with 20 atoms in its primitive cell. On its own mesh of k-points, that structure's gap is 4.8 eV in r²SCAN.", "The relaxed crystal is itself among the listed phases, one from the Materials Project, and the Materials Project or the COD lists a sample in its space group.", "No moments survive from a start with parallel spins.", "The band gap is direct, at Γ."]}, "run_times": {"relaxation_and_ground_state": ["r²SCAN single point, 2 runs (30 atoms): 28 s (32 k-points, spin-polarised) and 56 s (144 k-points) on 4 vCPUs (Intel Xeon).", "r²SCAN relaxation (30 atoms, 32 k-points, 5 steps): 8 s on 16 vCPUs (AMD EPYC).", "r²SCAN single point with band energies, 2 runs (30 atoms, 32 k-points): 16 s (bands at 13 k-points) and 39 s (bands at 39 k-points) on 4 vCPUs (AMD EPYC 9R45).", "Together these used 11 vCPU-minutes."]}}